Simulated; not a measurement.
{"formula": "SrZn(SeO4)2", "space_group": "R-3", "property": "Seebeck coefficient against doping and temperature", "of": {"carriers": "electrons"}, "method": {"name": "Boltzmann equation at a constant relaxation time, on HSE06's bands with spin–orbit coupling, as our own script fitted them to its levels and r²SCAN's", "program": "The DFT code and BoltzTraP2 26.3.1", "known_error": "In our only tests with gaps over 1 eV in r²SCAN, on three oxides and TiCoSb, whose gaps reach 2.2 eV, it fell short of all 14 measured coefficients, typically by a third."}, "notes": ["BoltzTraP2 interpolated the bands from 204 k-points that symmetry leaves distinct, and misses further points near the edges by about 1 meV.", "Each mass is that of one parabolic band with as many electrons and the same conductivity or Seebeck coefficient.", "The values without an axis are for grains of all orientations side by side.", "While one sign of carrier conducts, the coefficient depends on how the relaxation time changes with energy, and not on its length. The second set of values has scattering in proportion to the density of states, which in doped crystals missed measurements by more, nearly always falling short, and sometimes had the wrong sign.", "The highest power factor is sought among the dopings of 10¹⁷ to 10²¹ per cm³ that give the coefficient the carriers' own sign, and leave the Fermi level within 0.5 eV of the gap.", "Doping only moves the Fermi level in the static crystal's bands, which is crude at 10²¹ per cm³. Phonon drag and polarons are left out, and whether the crystal can be so doped or so heated isn't calculated.", "The remaining notes are on the crystal's structure and ground state.", "The gap in r²SCAN is typically 20 to 30% too narrow, by our tests."], "caution": "Some of these results are doubtful; see the notes after them.", "structure": {"cell": {"a": 4.951, "c": 21.732}, "sites": [["Sr", "3a", 0, 0, 0], ["Zn", "3b", 0, 0, 0.5], ["Se", "6c", 0, 0, 0.2451], ["O", "6c", 0, 0, 0.321], ["O", "18f", 0.0002, 0.3202, 0.2242]], "relaxed_in": "r²SCAN", "starting_structure": "a calculated one from the Alexandria database"}, "values": {"net_doping_per_cm3": [1e+18, 1e+19, 1e+20, 1e+21], "seebeck_coefficient_microvolt_per_K": {"300 K": [-392, -202, -63, null], "600 K": [-481, -286, -116, null], "900 K": [-535, -339, -157, null]}, "seebeck_coefficient_with_scattering_by_density_of_states_microvolt_per_K": {"300 K": [-345, -160, -38, null], "600 K": [-432, -238, -77, null], "900 K": [-483, -287, -111, null]}, "seebeck_coefficient_by_axis_microvolt_per_K": {"a": {"300 K": [-392, -202, -63, null], "600 K": [-482, -286, -116, null], "900 K": [-536, -339, -158, null]}, "c": {"300 K": [-392, -201, -62, null], "600 K": [-481, -286, -115, null], "900 K": [-534, -338, -156, null]}}, "conductivity_over_relaxation_time_1e18_per_ohm_m_s": {"300 K": [0.061, 0.61, 5.7, null], "600 K": [0.059, 0.59, 5.6, null], "900 K": [0.057, 0.57, 5.4, null]}, "conductivity_over_relaxation_time_by_axis_1e18_per_ohm_m_s": {"a": {"300 K": [0.066, 0.65, 6.1, null], "600 K": [0.063, 0.63, 6.0, null], "900 K": [0.061, 0.61, 5.8, null]}, "c": {"300 K": [0.053, 0.53, 4.9, null], "600 K": [0.051, 0.51, 4.8, null], "900 K": [0.049, 0.48, 4.6, null]}}, "fermi_level_above_the_conduction_band_bottom_eV": {"300 K": [-0.05, 0.02, 0.16, null], "600 K": [-0.16, -0.04, 0.15, null], "900 K": [-0.29, -0.11, 0.12, null]}, "conductivity_mass_in_electron_masses": {"300 K": [0.46, 0.46, 0.49, null], "600 K": [0.48, 0.48, 0.5, null], "900 K": [0.5, 0.5, 0.52, null]}, "seebeck_mass_in_electron_masses": {"300 K": [0.45, 0.45, 0.46, null], "600 K": [0.46, 0.46, 0.46, null], "900 K": [0.46, 0.46, 0.47, null]}, "highest_power_factor_over_relaxation_time_1e10_W_per_m_K2_s": {"300 K": 2.8, "600 K": 7.6, "900 K": 14}, "doping_at_that_power_factor_per_cm3": {"300 K": 3e+19, "600 K": 7e+19, "900 K": 1e+20}, "seebeck_coefficient_at_that_power_factor_microvolt_per_K": {"300 K": -135, "600 K": -135, "900 K": -137}, "gap_of_these_bands_eV": 5.31}, "ground_state": {"method": "r²SCAN", "program": "dft", "energy_above_hull_meV_per_atom": 51, "magnetic_order": "none"}, "notes_on_the_results": {"notes": ["The bands are r²SCAN's, corrected by a fit to HSE06's own levels at 41 k-points. Near the edges the fit misses a point that is left out of it by about 5 meV, on average.", "The bands have a gap of 5.31 eV, against a gap of 3.97 eV in r²SCAN with spin–orbit coupling.", "Within 0.3 eV of their bottom, the conduction bands have minima at Γ (one valley).", "A null Seebeck coefficient at one doping is where the Fermi level would lie over 0.5 eV beyond the gap, which wasn't calculated."]}, "run_times": {"this_property": ["r²SCAN+SOC single point with band energies, 6 runs (12 atoms, 81 k-points): from 7 s (bands at 5 k-points) to 44 s (bands at 100 k-points) on 16 vCPUs (Intel Xeon), summing to 1.9 min.", "Gaussian-process model of a hybrid's correction to the bands, 3 runs: 3 s each on 4 vCPUs (Intel Xeon), summing to 9 s.", "HSE06+SOC single point with band energies, 2 runs (12 atoms, 25 k-points, light settings): 1.8 min (bands at 16 k-points) and 1.8 min (bands at 20 k-points) on 16 vCPUs (Intel Xeon).", "BoltzTraP2, band interpolation and Boltzmann transport (12 atoms, 11 bands, 204 irreducible k-points): 11 s on 4 vCPUs (Intel Xeon).", "BoltzTraP2, band interpolation and search for valleys (12 atoms, 11 bands, 204 irreducible k-points): 5 s on 4 vCPUs (Intel Xeon).", "Together these used 90 vCPU-minutes."]}}